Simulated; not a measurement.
{"formula": "Sr2BiScO6", "space_group": "P2_1/c", "property": "orbital make-up of the electronic states", "method": {"name": "r²SCAN, with Löwdin's projections of the states", "program": "our DFT code", "known_error": "In our tests on 61 crystals, our DFT code and VASP agreed within 0.05 eV on a centre and 1 point on a share nine times in ten, but another choice of orbitals often changes a share by 10 to 60% of itself, and typically moves a centre by 0.1 eV, or by 0.3 for an early metal's d and 0.7 for a metal's p."}, "notes": ["Our DFT code projects the states on free atoms' orbitals, made orthogonal by Löwdin's method, and our own script averages over energy, so counts and shares are approximate.", "A shell's centre is the mean energy of the middle 80% of its filled states, over all its element's atoms, and its marks are the means around their 10% and 90% points. Its count includes its share of the bonds, so a formally empty shell has one too.", "What a shell has below the lowest energy that is counted, as in the 2s bands of N, O and F, is left out, so its count can be short.", "Energies are from the valence-band top, and states are counted down to −12 eV, or −17 for Bi 6s. A shell may have gaps between its marks, so its centre is a mean and needn't be a level. Weight in a distant band can pull a mark far out, and the centre too.", "The shares of the highest filled and the lowest empty state are means over any states that are degenerate with them. Those within 0.3 eV can differ, since a flatter band nearby can outweigh that state.", "The rest of the states lies in shells that aren't named, such as most elements' outer s, or in no orbital, as between the atoms. Most metals' empty p shells aren't projected on, so their neighbours' counts and shares take in part of that weight.", "The empty d shell of Sr is projected on for the shares, and not for the counts.", "The d shells of Sr and Sc are wide enough to take in part of the neighbours' states, so their weight in the filled states can be too high.", "These states are calculated without spin–orbit coupling, which would split Bi 6p.", "The remaining notes are on the crystal's structure and ground state.", "The gap in r²SCAN is typically 20 to 30% too narrow, by our tests."], "values": {"filled_shells": {"Bi 6s": {"electrons_per_atom": 0.9, "centre_eV": -8.21, "lower_mark_eV": -8.4, "upper_mark_eV": -8.1}, "Bi 6p": {"electrons_per_atom": 1.1, "centre_eV": -3.62, "lower_mark_eV": -4.0, "upper_mark_eV": -2.8}, "Sc 3d": {"electrons_per_atom": 1.2, "centre_eV": -2.06, "lower_mark_eV": -3.8, "upper_mark_eV": -0.9}, "O 2p": {"electrons_per_atom": 5.1, "centre_eV": -1.39, "lower_mark_eV": -3.6, "upper_mark_eV": -0.3}}, "shares_within_0.3_eV_of_the_valence_band_top_percent": {"O 2p": 95, "Sr 4d": 2, "the rest": 2}, "shares_within_0.3_eV_of_the_conduction_band_bottom_percent": {"O 2p": 41, "Bi 6s": 31, "Sc 3d": 20, "Sr 4d": 1, "the rest": 8}, "shares_of_the_highest_filled_state_percent": {"O 2p": 95, "Sr 4d": 2, "Sc 3d": 1, "the rest": 2}, "shares_of_the_lowest_empty_state_percent": {"O 2p": 37, "Bi 6s": 31, "Sc 3d": 23, "Sr 4d": 1, "the rest": 8}}, "structure": {"cell": {"a": 5.785, "b": 5.827, "c": 10.029, "beta": 125.2}, "sites": [["Sr", "4e", 0.2574, 0.0331, 0.7502], ["Bi", "2a", 0, 0, 0], ["Sc", "2d", 0.5, 0, 0.5], ["O", "4e", 0.1755, 0.0186, 0.2499], ["O", "4e", 0.252, 0.714, 0.0393], ["O", "4e", 0.3254, 0.2139, 0.0393]], "relaxed_in": "r²SCAN", "starting_structure": "a calculated one from the Alexandria database"}, "ground_state": {"method": "r²SCAN", "program": "our DFT code", "energy_above_hull_meV_per_atom": 0, "magnetic_order": "none"}, "run_times": {"this_property": ["Our DFT code, r²SCAN single point with density of states, 2 runs (20 atoms, 75 k-points, 700-point k-mesh for the density of states): 40 to 42 s each on 16 vCPUs (AMD EPYC).", "Of these, the runs added for the analysis of the shells (methods run: r²SCAN) used 11 vCPU-minutes.", "Of these, the runs added for the analysis of the band edges (methods run: r²SCAN) used 11 vCPU-minutes.", "A calculation may also rest on runs that weren't added for it."]}}